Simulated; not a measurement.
{"formula": "KCa(CO3)F", "space_group": "P-6m2", "property": "relaxed structure and formation energy", "method": {"name": "r²SCAN", "program": "dft", "known_error": "On oxides and halides in our tests, it missed measured formation enthalpies by 0.07 eV per atom and volumes by 1% on average. Its competing phases and elements may have used any of our builds. Put on one zero, their energies agreed within 0.13 meV per atom in nine of ten, but about one magnetic run in fifty ended in another state."}, "notes": ["A learned potential took the relaxation's first steps, and DFT finished it. No distortion of lower symmetry was looked for, except any that an order of spins or orbitals brings, so the crystal may be unstable against one.", "The hull is built from a list of measured and predicted phases of these elements, in the same method. Most of those were relaxed by a learned potential and then loosely by DFT, which in a few left the potential's cell as it was.", "The formation energy is relative to bcc K, fcc Ca, graphite, O₂ molecules and F₂ molecules.", "Our list of phases has no other structure of this formula, so none was compared.", "The gap in r²SCAN is typically 20 to 30% too narrow, by our tests."], "structure": {"cell": {"a": 5.079, "c": 4.457}, "sites": [["K", "1a", 0, 0, 0], ["Ca", "1d", "1/3", "2/3", 0.5], ["C", "1f", "2/3", "1/3", 0.5], ["O", "3k", 0.8127, 0.1873, 0.5], ["F", "1c", "1/3", "2/3", 0]], "relaxed_in": "r²SCAN", "before_relaxation": {"source": "a measured one from the Crystallography Open Database", "space_group": "P-6m2", "cell": {"a": 5.097, "c": 4.455}, "sites": [["K", "1a", 0, 0, 0], ["Ca", "1d", "1/3", "2/3", 0.5], ["C", "1f", "2/3", "1/3", 0.5], ["O", "3k", 0.8123, 0.1877, 0.5], ["F", "1c", "1/3", "2/3", 0]]}}, "values": {"formation_energy_eV_per_atom": -2.619, "energy_above_hull_meV_per_atom": 0, "cohesive_energy_eV_per_atom": 5.47, "band_gap_eV": 4.97, "gap_is_direct": true, "least_direct_gap_eV": 4.97, "density_g_per_cm3": 2.64, "volume_Å3_per_atom": 14.23, "magnetic_order": "none", "dimensions_of_bonding": 3, "is_polar": false, "nearest_neighbours_Å": {"C–O": 1.28, "Ca–F": 2.23, "K–O": 2.77}, "neighbours": {"K": "6 O at 2.77 Å and 3 F at 2.93 Å", "Ca": "2 F at 2.23 Å (180° apart) and 6 O at 2.55 Å [CaF₂O₆ hexagonal bipyramid]", "C": "3 O at 1.28 Å", "O": "1 C at 1.28 Å, 2 Ca at 2.55 Å and 2 K at 2.77 Å", "F": "2 Ca at 2.23 Å (180° apart) and 3 K at 2.93 Å"}, "shortest_distances_of_other_pairs_Å": {"K–Ca": 3.68}, "lowest_mixture_of_other_formulas": [{"formula": "K2Ca(CO3)2", "space_group": "R-3m", "share_of_atoms": 0.786, "formation_energy_eV_per_atom": -2.175, "structure_is_from": "the Materials Project"}, {"formula": "CaF2", "space_group": "Fm-3m", "share_of_atoms": 0.214, "formation_energy_eV_per_atom": -4.245, "structure_is_from": "the Materials Project"}], "energy_above_that_mixture_meV_per_atom": 0}, "measured": ["Measured at an unlisted temperature: a = 5.097 Å and c = 4.455 Å (Zou et al., Journal of the American Chemical Society, 2011; COD 4107198). The relaxed volume is 0.7% smaller. In the measured cell, the relaxed fractional coordinates put every atom within 0.01 Å of its measured place.", "Measured: volume 14.32 Å³/atom (293 K, diffraction)."], "notes_on_the_results": {"notes": ["Through its 6 O and 2 F, Ca shares edges with 3 C, and corners with 8 Ca. Through its 3 O, C shares edges with 3 Ca. That count leaves out K.", "The relaxed crystal is itself among the listed phases, one from the Materials Project, and the Materials Project or the COD lists a sample in its space group.", "No moments survive from a start with parallel spins.", "The band gap is direct, at Γ. The valence bands are as high at A, to within 0.01 eV."]}, "run_times": {"relaxation_and_ground_state": ["r²SCAN single point, 2 runs (7 atoms): 7 s (5×5×5 k-mesh, spin-polarised) and 8 s (576 k-points) on 4 vCPUs (AMD EPYC).", "r²SCAN relaxation (7 atoms, 5×5×5 k-mesh, 4 steps): 8 s on 4 vCPUs (AMD EPYC).", "r²SCAN single point with band energies, 2 runs (7 atoms, 5×5×5 k-mesh): 5 s (bands at 12 k-points) and 9 s (bands at 69 k-points) on 4 vCPUs (AMD EPYC).", "Together these used 2.5 vCPU-minutes."]}}